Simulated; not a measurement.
{"formula": "MgCdS2", "space_group": "P3m1", "property": "effective masses", "method": {"name": "r²SCAN without spin–orbit coupling or phonons, as the bare bands' conductivity masses, averaged over each edge's carriers at 300 K", "program": "The DFT code and BoltzTraP2 26.3.1", "known_error": "In our tests against HSE06 with spin–orbit coupling, r²SCAN's mean masses were 8% off for the electrons of 12 semiconductors and 13% off for the holes of nine, which were mostly too light."}, "notes": ["A carrier's mass is the harmonic mean over directions.", "The distance to the next band is the least at one k-point, among the states within 0.1 eV of the edge.", "Spin–orbit coupling splits a degenerate valence top, and can make the holes' density-of-states mass lighter.", "The remaining notes are on the crystal's structure and ground state.", "The gap in r²SCAN is typically 20 to 30% too narrow, by our tests."], "structure": {"cell": {"a": 4.093, "c": 6.627}, "sites": [["Mg", "1a", 0, 0, 0], ["Cd", "1b", "1/3", "2/3", 0.4938], ["S", "1a", 0, 0, 0.6296], ["S", "1b", "1/3", "2/3", 0.1094]], "relaxed_in": "r²SCAN", "starting_structure": "a calculated one from the Open Quantum Materials Database"}, "values": {"electron_mass_mₑ": 0.23, "electron_masses_by_direction_mₑ": {"in the ab plane": 0.23, "along c": 0.24}, "electron_density_of_states_mass_mₑ": 0.23, "effective_density_of_conduction_states_at_300_K_per_cm3": 2.7e+18, "conduction_bottom_at": "Γ", "distance_to_the_next_conduction_band_eV": 1.79, "hole_mass_mₑ": 1.3, "hole_masses_by_direction_mₑ": {"in the ab plane": 0.92, "along c": 4.6}, "hole_density_of_states_mass_mₑ": 2.4, "effective_density_of_valence_states_at_300_K_per_cm3": 9.1e+19, "valence_top_at": "Γ", "distance_to_the_next_valence_band_eV": 0.0}, "ground_state": {"method": "r²SCAN", "program": "dft", "energy_above_hull_meV_per_atom": 16, "magnetic_order": "none"}, "notes_on_the_results": {"notes": ["Two bands meet at the valence top."]}, "run_times": {"this_property": ["r²SCAN single point with band energies, 6 runs (4 atoms, 144 k-points): from 6 s (bands at 19 k-points) to 13 s (bands at 320 k-points) on 4 vCPUs (AMD EPYC), summing to 60 s.", "BoltzTraP2, band interpolation and Boltzmann transport (4 atoms, 4 bands, 280 irreducible k-points): 42 s on 4 vCPUs (Intel Xeon).", "Together these used 6.8 vCPU-minutes."]}}